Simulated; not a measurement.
{"formula": "Rb2RuBr4F2", "space_group": "C2/m", "property": "electric field gradients and quadrupole couplings", "method": {"name": "r²SCAN+rVV10", "program": "dft", "known_error": "In our tests on 74 crystals, none a known magnet or with a U, 83 quadrupole couplings lay typically 10% from the measured ones, but small ones can be far off, and in four salts with nearly degenerate d orbitals Fe's Mössbauer splittings were mostly 1.6 to 3 times too large."}, "notes": ["The gradients are for atoms at rest. Vzz is the tensor's principal value of largest size. A coupling is the size of eQVzz/h, for the isotope's tabulated quadrupole moment Q (Stone, IAEA, INDC(NDS)-0833, 2021).", "The gradients are those of the magnetic state, whose order, uneven filling of the orbitals or slight distortion can give a site a gradient or an asymmetry that the structure's symmetry forbids. Where it makes a site's atoms differ, the largest is given. An NQR line leaves out the hyperfine field of that order, which would split it.", "The remaining notes are on the crystal's structure and ground state.", "Without a U, the gap in r²SCAN+rVV10 of a compound with moments on an open d shell can be several times too narrow.", "r²SCAN+rVV10 can choose the wrong magnetic order, or give one to a crystal that really has none."], "caution": "The crystal's structure or ground state is in some doubt; see the notes after the results.", "structure": {"cell": {"a": 11.826, "b": 7.335, "c": 7.286, "beta": 128.03}, "sites": [["Rb", "4i", 0.2506, 0, 0.6971], ["Ru", "2a", 0, 0, 0], ["Br", "8j", 0.034, 0.2411, 0.794], ["F", "4i", 0.1991, 0, 0.2515]], "relaxed_in": "r²SCAN+rVV10", "starting_structure": "a calculated one from the Alexandria database"}, "values": {"sites": {"Rb": {"Vzz_1e21_V_per_m2": 2.1, "asymmetry": 0.31, "isotope": "87Rb", "quadrupole_coupling_size_MHz": 6.78, "highest_NQR_line_MHz": 3.45}, "Ru": {"Vzz_1e21_V_per_m2": 13.9, "asymmetry": 0.0, "isotope": "101Ru", "quadrupole_coupling_size_MHz": 155, "highest_NQR_line_MHz": 46.5}, "Br": {"Vzz_1e21_V_per_m2": 37.3, "asymmetry": 0.24, "Vzz_axis": "towards a neighbouring Ru", "isotope": "79Br", "quadrupole_coupling_size_MHz": 278, "highest_NQR_line_MHz": 140}, "F": {"Vzz_1e21_V_per_m2": 11.8, "asymmetry": 0.02}}}, "ground_state": {"method": "r²SCAN+rVV10", "program": "dft", "energy_above_hull_meV_per_atom": 20, "magnetic_order": "antiferromagnetic"}, "notes_on_the_results": {"notes": ["By Löwdin's projections, Br's p orbital along the axis of Vzz holds 1.58 electrons, and the two across it 1.93 each on average. These counts move charge from anions to cations, so they compare only between sites with like neighbours, and to about 0.03 electron. In our tests such counts followed large changes of a gradient, but not always those of about 10%.", "The remaining notes are on the crystal's structure and ground state.", "The ground state leaves out spin–orbit coupling, which is strong on Ru, and can change or remove the moments, and with them the order and any gap."]}, "run_times": {"this_property": ["r²SCAN+rVV10 single point with electric field gradients (18 atoms, 72 k-points, spin-polarised): 19 s on 16 vCPUs (Intel Xeon).", "r²SCAN+rVV10 single point (18 atoms, 72 k-points, spin-polarised): 63 s on 16 vCPUs (Intel Xeon).", "Together these used 22 vCPU-minutes."]}}